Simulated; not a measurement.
{"series": "C in place of O, in a stack of amorphous Al₂O₃ between TiN(001) electrodes with 5.2 more O per nm², by its depth", "what_changes": "its depth", "about": "These values are gathered from the members' own records, and the series may have further members that aren't given here. A pair of members is compared in the methods that have both. The methods disagree on it if two put it in opposite orders, each by more than any stated margin, and it's otherwise too close to tell if one is within that margin. Signs are counted likewise. A percentage is null where the mean size is within the margin. Agreement between methods doesn't show that they're right.", "quantities": [{"quantity": "the formation energy at the electrode's Fermi level, with atoms from their elements, in eV", "methods_and_checks": ["Plane-wave PAW DFT, with waves that fade out about a cutoff of 510 eV and end at 561, a shifted 2×2×1 k-mesh and 0.2 eV of Gaussian smearing, extrapolated to none. The meta-GGA r²SCAN relaxed all the atoms, and so did the screened hybrid HSE06 for a defect that was put over 3.5 Å into the oxide. The other values, with the meta-GGA LAK's and the GGA PBEsol's, are single points on r²SCAN's structures. Each functional's last run had a search for lower electronic states, and a free spin unless a note says otherwise. A hybrid gives the oxide the widest gap of these, and is the least suited to the metal. Against 10 measured barriers for electrons, in stacks with stoichiometric interfaces, HSE06 was 1.34 eV off on average (42% of their size), mostly too low. That failed our check, as it did no better between like cases than predicting no change. Against 8 measured barriers for electrons, in stacks with oxidised interfaces, HSE06 was 0.80 eV off on average (25% of their size), mostly too low. That failed our check, as it did no better between like cases than predicting no change. A defect's shift of the barrier had the measured sign in 9 of 9 cases in HSE06, as a median over sites, though 7 of those medians were under 0.1 eV. No formation energy or size of a shift was checked. The members also differ in their sites' own bonding. The cell is neutral, so any charge on the defect comes from the electrodes, whose Fermi level sets it. Every value is for this cell's 8.6 × 10¹³ defects per cm², with no correction to a lone defect. Inside the oxide that density favours smaller charges, lowers a positive defect's levels and raises a negative one's. No value has vibrations or temperature. "], "members": [{"member": "2.0 Å from the electrode's outer plane at interface 1, where O302 had two Al and one Ti", "note": "The barrier's shift is this form's, and not the defect's in general. In r²SCAN another form is 0.01 eV higher, and at this cell's density shifts it by −0.21 eV instead of +0.00.", "HSE06": 7.86, "LAK": 7.89, "r²SCAN": 7.92, "PBEsol": 8.02}, {"member": "8.7 Å from the electrode's outer plane at interface 1, in the amorphous Al₂O₃, where O288 had three Al", "note": "Its charge state is +2 in HSE06, LAK and r²SCAN. In r²SCAN O260 has left its site, 8.6 Å from the electrode's outer plane at interface 1, in the amorphous Al₂O₃, for a place 1.8 Å away and 8.8 Å from the electrode's outer plane at interface 1, in the amorphous Al₂O₃. So the values are of the defect together with that rearrangement. In HSE06 and r²SCAN the bonding also changed over 5 Å from the defect (O151–Al295, O151–Al206, Al212–O305 and Al249–O278), which is particular to this model, and the bands' shifts include that dipole. By a continuum model that is good to about a factor of two, with a charge of +2 its periodic copies raise the formation energy by roughly 0.5 eV, against a lone defect's between the same electrodes."}]}]}